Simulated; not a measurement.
{"formula": "PdTiTe2", "space_group": "P2_1/c", "property": "band gap", "method": {"name": "HSE06, without phonons or spin–orbit coupling, but for the values that name the coupling", "program": "dft", "known_error": "In our tests on nine compounds of Pd, Pt or Ir without moments, none an oxide, fluoride or chloride, HSE06 missed the measured gap by 0.3 eV on average, either way."}, "notes": ["The change that spin–orbit coupling makes to the gap is from HSE06 made self-consistent with it."], "caution": "Some of these results are doubtful; see the notes after them.", "values": {"band_gap_eV": 0.28, "gap_type": "direct", "valence_top_at": "Γ", "conduction_bottom_at": "Γ", "least_direct_gap_eV": 0.28, "band_gap_with_spin_orbit_eV": 0.21, "least_direct_gap_with_spin_orbit_eV": 0.21}, "structure": {"cell": {"a": 8.205, "b": 6.527, "c": 8.272, "beta": 116.16}, "sites": [["Pd", "4e", 0.1135, 0.1562, 0.0633], ["Ti", "4e", 0.0322, 0.5316, 0.8146], ["Te", "4e", 0.2218, 0.7277, 0.1591], ["Te", "4e", 0.3182, 0.2343, 0.405]], "relaxed_in": "r²SCAN+rVV10", "starting_structure": "a calculated one from the Open Quantum Materials Database"}, "ground_state": {"method": "r²SCAN+rVV10", "program": "dft", "energy_above_hull_meV_per_atom": 32, "band_gap_eV": 0.0, "band_gap_with_spin_orbit_eV": 0.0, "magnetic_order": "none"}, "notes_on_the_results": {"notes": ["In so narrow a gap the coupling may have inverted the bands, which this calculation doesn't check.", "The remaining notes are on the crystal's structure and ground state.", "The ground state's bands, in r²SCAN+rVV10, touch or overlap only slightly, and that functional can close a real gap.", "Spin–orbit coupling takes the ground state's density of states at the Fermi level from 0.10 to 0.13 per eV per atom."]}, "run_times": {"this_property": ["HSE06 single point with band energies, 2 runs (16 atoms, 36 k-points): 63 s (bands at 8 k-points) and 84 s (bands at 5 k-points) on 16 vCPUs.", "HSE06 single point (16 atoms, 36 k-points): 6.3 min on 16 vCPUs (AMD EPYC).", "HSE06 single point with band energies, 5 runs (16 atoms): from 31 s to 80 s (both of those: 18 k-points, bands at 7 k-points) on 16 vCPUs, summing to 5.7 min.", "HSE06 single point, 2 runs (16 atoms): 26 s (24 k-points) and 39 s (18 k-points) on 16 vCPUs.", "HSE06+SOC single point with band energies, 2 runs (16 atoms, 24 k-points): 17 min (bands at 5 k-points) and 20 min (bands at 2 k-points) on 16 vCPUs (Intel Xeon).", "Together these used 14 vCPU-hours."]}}